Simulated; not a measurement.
{"formula": "KC3O4N3", "space_group": "C2/m", "property": "band gap under pressure", "method": {"name": "r²SCAN, from cells of slightly less and more volume with the shape and atoms relaxed, at 0 K", "program": "dft", "known_error": "In our tests of r²SCAN on nine mostly stiff crystals without moments, the gap's dE/d ln V was on average 1.0 eV from the measured one and its dE/dP 7 meV per GPa, though a soft crystal's error per GPa can be many times that."}, "notes": ["The remaining notes are on the crystal's structure and ground state.", "The gap in r²SCAN is typically 20 to 30% too narrow, by our tests."], "structure": {"cell": {"a": 11.751, "b": 9.658, "c": 5.267, "beta": 112.05}, "sites": [["K", "4i", 0.1654, 0, 0.3703], ["C", "4g", 0, 0.4262, 0], ["C", "8j", 0.081, 0.3893, 0.8661], ["O", "8j", 0.0534, 0.1553, 0.8117], ["O", "8j", 0.1917, 0.2518, 0.6901], ["N", "4i", 0.3708, 0, 0.2082], ["N", "8j", 0.1105, 0.2586, 0.7871]], "relaxed_in": "r²SCAN", "starting_structure": "a measured one from the Crystallography Open Database"}, "values": {"gap_slope_with_pressure_meV_per_GPa": -112, "gap_slope_with_log_volume_eV": 1.71, "least_direct_gap_slope_with_log_volume_eV": 1.19, "hydrostatic_bulk_modulus_GPa": 15.2}, "ground_state": {"method": "r²SCAN", "program": "dft", "energy_above_hull_meV_per_atom": 700, "band_gap_eV": 1.11, "magnetic_order": "none"}, "notes_on_the_results": {"notes": ["With 2% less and more volume (steps of 0.02 in ln V), and the shape and atoms relaxed, the pressure changes by +0.34 and −0.27 GPa, which is a bulk modulus of 15.2 GPa. Each 1% of volume changes a by −0.01%, b by 0.12% and c by 0.60%, and the angles too.", "The r²SCAN gap changes by −34 meV when squeezed and by +34 meV when stretched, so dE/d ln V is 1.71 eV and dE/dP is −112.5 meV per GPa.", "The least direct gap changes by −25 meV when squeezed and by +23 meV when stretched, so its dE/d ln V is 1.19 eV and its dE/dP is −78.6 meV per GPa."]}, "run_times": {"this_property": ["r²SCAN relaxation in a fixed cell, 7 runs (22 atoms, 147 k-points): from 13 s (2 steps) to 27 s (8 steps) on 16 vCPUs (AMD EPYC), summing to 2.5 min.", "r²SCAN single point with band energies, 3 runs (22 atoms, 36 k-points, bands at 63 k-points): 10 to 11 s each on 16 vCPUs (AMD EPYC), summing to 32 s.", "Together these used 48 vCPU-minutes."]}}